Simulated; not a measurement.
{"material": "amorphous SiO₂/largely crystalline HfO₂ with an oxide layer of Be", "family": "dipole layers between amorphous silica and largely crystalline hafnia", "design": {"dopant": "Be", "codopant": null, "share": 50}, "added_cations_1e14_per_cm2": {"Be": 7.26}, "method": "Learned potentials made this structure. NEP89 quenched the two films, and PET-MAD relaxed them, and then, with every mass set to 25 u, melted the middle of the stack at 5000 K, held it at 3200 K for 4.5 ps, cooled it to 1400 K in 9 ps and then to 100 K, and relaxed it. r²SCAN at 500 eV (PAW, Γ point, dipole correction) then relaxed it for up to 12 steps, towards 0.12 eV/Å. Atoms tagged 0 stayed where the potentials put them, and those tagged 2 moved as one body. The undoped stacks' and crystalline oxides' values were calculated beforehand in the DFT code, with the same PAW files. A threshold shift is the vacuum step of a blank, which is the same stack with a layer of HfO₂, less this stack's.", "check_against_measurements": "This method missed its check: for six elements, differences between mean shifts were 0.32 V off, where 0.25 was allowed and predicting no change gives 0.44. That supports a large change's direction, and not its size. The other quantities are unchecked. No measured shift was compared for Be.", "limits": "There is no silicon channel, gate metal or fixed charge, and the layer was put at the interface by hand. The potentials have no explicit long-range electrostatics. PET-MAD's energies favour large dipoles more than r²SCAN's do, so it probably exaggerates differences between layers. The slab's free faces can set its gap. The melt's height is fixed by an assumed volume for each oxide, which the added thickness mostly repeats.", "note": "This is one small glass. Its step scatters from glass to glass by 0.6 to 1.2 V, depending on the layer, so only the mean of many is a prediction. A state's shares are as the DFT code divides it among the atoms, and another division would give other shares.", "zero_of_the_shifts": "The blank only adds HfO₂ to HfO₂, which should shift nothing, yet its vacuum step lies 0.26 ± 0.05 V from that of the stack with no layer, for an unknown cause. So the zero of these shifts is unsure by about that much, and those from the blank were mostly more negative than the measured ones.", "threshold_shift_of_all_cells_V": {"mean": 0.151, "standard_error": 0.078, "cells": 127, "mean_from_the_stack_with_no_layer": 0.411}, "r2SCAN": {"vacuum_step_hafnia_less_silica_eV": 0.659, "slab_gap_eV": 2.408, "highest_filled_state_shares": {"Si": 0.0, "O": 0.96, "Hf": 0.04, "Be": 0.0}, "lowest_empty_state_shares": {"Si": 0.47, "O": 0.52, "Hf": 0.0, "Be": 0.0}, "threshold_shift_V": -2.259, "largest_force_left_eV_per_angstrom": 0.077, "dopants": {"Be": {"effective_coordination_number": 3.16, "oxygen_bond_angstrom": 1.566, "share_of_its_oxygens_on_Si": 0.59, "share_of_its_oxygens_on_Hf": 0.73}}, "Si_O_Si_bridges": 36, "oxygens_on_one_Si": 23, "O_O_bonds": 0}, "structure_from_the_learned_potentials": {"cell_angstrom": [10.5, 10.5, 27.0], "elements": "Si Si Si Si O Si O O O O O O O O Si O Si O O O O Si Si O Si O Si Si O Si O Si O O Si O O Si Si O Si O O O Si O Si O O O O O O O O Si O O O Si O O O O O O Si O O O Si O O O O Hf Hf Hf O O Hf O Hf O Hf O O Hf O O Hf Hf O O Hf Hf O O Hf Hf O O O O Hf O O Hf O Hf O O Hf O O O O O O O Hf O O O O Hf Hf O O O O O Hf Hf O O O O O O O O Hf Hf O Be Be Be O O O Be Be Be Be O O Be O O", "tags": "1011010101001010100110011001000000101001000111001101111100101101010111101222222221111221111221211111112211122121212122121112112122111222121222221111111111111111", "positions_angstrom": [[7.184, 8.231, 16.26], [0.029, 0.477, 6.003], [5.213, 1.185, 10.825], [0.471, 8.44, 13.324], [0.359, 4.674, 5.364], [4.458, 3.174, 13.103], [9.82, 3.483, 7.386], [10.128, 9.816, 13.15], [0.684, 6.24, 7.573], [9.247, 0.941, 11.204], [0.181, 1.954, 5.351], [3.672, 9.9, 7.655], [5.901, 7.502, 13.352], [10.15, 7.222, 5.375], [4.43, 3.802, 9.299], [7.643, 7.976, 5.453], [10.112, 6.518, 8.686], [6.54, 6.491, 7.251], [8.519, 3.264, 5.083], [6.75, 0.835, 11.103], [2.376, 6.244, 11.24], [5.299, 6.483, 8.263], [2.772, 0.63, 7.054], [2.492, 1.042, 10.739], [8.007, 10.325, 11.009], [7.267, 3.893, 7.305], [9.726, 9.904, 8.524], [2.026, 2.208, 9.73], [4.418, 3.445, 7.754], [9.18, 8.419, 5.879], [9.658, 9.838, 5.204], [4.358, 3.107, 6.184], [4.987, 6.878, 5.172], [2.139, 1.494, 8.282], [9.49, 5.928, 14.24], [1.559, 10.446, 6.211], [9.48, 10.148, 15.903], [0.732, 6.16, 5.943], [6.57, 6.749, 5.662], [5.174, 7.991, 8.894], [3.713, 6.039, 5.835], [9.44, 8.628, 7.498], [3.912, 6.239, 7.439], [4.653, 5.231, 15.385], [4.056, 9.18, 9.091], [2.862, 3.615, 9.756], [8.556, 4.02, 8.26], [9.779, 0.637, 7.448], [5.219, 2.584, 10.013], [4.221, 2.436, 14.583], [2.232, 6.563, 5.442], [1.761, 0.749, 13.178], [5.207, 5.264, 9.388], [8.072, 6.367, 13.506], [8.493, 3.207, 9.614], [1.769, 7.564, 10.667], [7.074, 5.351, 5.012], [8.817, 5.601, 8.583], [4.522, 1.662, 12.282], [9.993, 3.36, 5.774], [0.253, 7.149, 9.964], [1.324, 8.637, 11.86], [3.708, 4.437, 5.487], [0.439, 9.89, 9.547], [3.584, 1.677, 6.095], [5.816, 4.023, 13.013], [7.146, 3.866, 5.68], [0.493, 2.334, 10.264], [2.741, 8.411, 9.691], [8.35, 9.821, 9.466], [3.108, 5.662, 15.326], [5.812, 2.971, 5.45], [2.505, 0.838, 15.642], [0.836, 6.79, 21.935], [7.84, 6.789, 21.928], [4.339, 0.17, 20.457], [6.089, 2.835, 21.558], [7.839, 0.172, 20.459], [6.089, 4.306, 20.165], [9.591, 6.834, 19.972], [9.588, 2.835, 21.564], [6.214, 9.481, 16.503], [0.428, 0.586, 14.84], [7.202, 4.483, 15.567], [9.655, 6.484, 17.761], [6.09, 6.833, 19.972], [9.59, 4.306, 20.174], [3.596, 2.408, 16.623], [1.293, 8.789, 14.657], [4.258, 5.907, 18.222], [7.668, 0.089, 14.455], [7.84, 5.42, 20.455], [7.835, 3.983, 21.985], [0.68, 0.438, 18.237], [0.839, 5.422, 20.46], [6.275, 5.582, 14.177], [6.385, 6.851, 16.127], [9.66, 6.334, 15.805], [0.74, 0.303, 11.398], [3.614, 0.467, 13.982], [7.842, 5.576, 18.283], [10.457, 6.922, 13.325], [2.586, 1.586, 19.975], [2.588, 9.558, 20.174], [9.67, 9.722, 17.816], [0.866, 5.381, 18.191], [3.73, 8.946, 14.167], [0.837, 0.173, 20.461], [6.091, 1.583, 19.975], [6.03, 5.238, 17.37], [2.585, 6.837, 19.977], [3.222, 4.051, 12.65], [4.339, 5.421, 20.456], [7.135, 1.527, 15.705], [4.341, 6.787, 21.931], [4.727, 0.895, 17.39], [9.588, 9.557, 20.169], [4.34, 3.98, 21.983], [5.276, 3.343, 17.412], [6.09, 9.555, 20.168], [6.728, 1.758, 17.736], [7.939, 0.228, 18.358], [7.816, 8.573, 14.759], [0.838, 1.54, 21.936], [9.141, 1.497, 14.087], [8.714, 3.008, 15.532], [2.589, 2.834, 21.561], [5.724, 10.303, 13.825], [7.837, 9.231, 21.985], [0.836, 9.232, 21.986], [8.343, 8.124, 17.409], [2.359, 4.425, 16.027], [2.721, 7.511, 18.048], [2.588, 8.085, 21.562], [4.34, 9.23, 21.985], [0.839, 3.983, 21.988], [3.922, 8.948, 17.928], [7.839, 1.54, 21.934], [0.05, 2.135, 16.165], [4.338, 1.538, 21.93], [2.589, 4.307, 20.172], [9.588, 1.586, 19.978], [6.089, 8.083, 21.558], [9.588, 8.084, 21.558], [0.554, 8.095, 17.922], [2.744, 5.498, 12.518], [5.209, 8.791, 13.773], [4.912, 9.85, 17.236], [2.71, 6.308, 13.876], [9.639, 4.335, 14.214], [1.977, 2.801, 17.748], [2.641, 7.958, 14.699], [9.449, 2.295, 10.331], [0.807, 1.808, 17.53], [7.456, 7.919, 13.231], [8.198, 2.99, 17.499], [4.669, 10.318, 10.095], [1.624, 4.276, 17.404], [2.807, 7.088, 16.084], [7.816, 9.219, 12.176]]}, "structure_after_r2SCAN": {"cell_angstrom": [10.5, 10.5, 27.0], "elements": "Si Si Si Si O Si O O O O O O O O Si O Si O O O O Si Si O Si O Si Si O Si O Si O O Si O O Si Si O Si O O O Si O Si O O O O O O O O Si O O O Si O O O O O O Si O O O Si O O O O Hf Hf Hf O O Hf O Hf O Hf O O Hf O O Hf Hf O O Hf Hf O O Hf Hf O O O O Hf O O Hf O Hf O O Hf O O O O O O O Hf O O O O Hf Hf O O O O O Hf Hf O O O O O O O O Hf Hf O Be Be Be O O O Be Be Be Be O O Be O O", "tags": "1011010101001010100110011001000000101001000111001101111100101101010111101222222221111221111221211111112211122121212122121112112122111222121222221111111111111111", "positions_angstrom": [[7.494, 8.33, 16.148], [0.029, 0.477, 6.003], [5.277, 1.196, 10.773], [0.622, 8.522, 13.269], [0.359, 4.674, 5.364], [4.641, 3.258, 13.026], [9.82, 3.483, 7.386], [10.268, 9.89, 13.083], [0.684, 6.24, 7.573], [9.295, 0.958, 11.141], [0.181, 1.954, 5.351], [3.672, 9.9, 7.655], [6.096, 7.614, 13.267], [10.15, 7.222, 5.375], [4.469, 3.806, 9.295], [7.643, 7.976, 5.453], [10.108, 6.53, 8.686], [6.54, 6.491, 7.251], [8.519, 3.264, 5.083], [6.802, 0.83, 11.047], [2.414, 6.242, 11.128], [5.299, 6.483, 8.263], [2.772, 0.63, 7.054], [2.559, 1.05, 10.699], [8.066, 10.343, 10.955], [7.267, 3.893, 7.305], [9.726, 9.904, 8.524], [2.069, 2.228, 9.725], [4.418, 3.445, 7.754], [9.18, 8.419, 5.879], [9.658, 9.838, 5.204], [4.358, 3.107, 6.184], [4.987, 6.878, 5.172], [2.139, 1.494, 8.282], [9.683, 5.998, 14.104], [1.559, 10.446, 6.211], [9.708, 10.271, 15.815], [0.732, 6.16, 5.943], [6.57, 6.749, 5.662], [5.197, 7.996, 8.874], [3.713, 6.039, 5.835], [9.44, 8.628, 7.498], [3.912, 6.239, 7.439], [4.884, 5.362, 15.196], [4.084, 9.186, 9.077], [2.91, 3.626, 9.753], [8.556, 4.02, 8.26], [9.779, 0.637, 7.448], [5.294, 2.579, 9.938], [4.44, 2.53, 14.502], [2.232, 6.563, 5.442], [1.89, 0.829, 13.11], [5.238, 5.267, 9.379], [8.277, 6.457, 13.371], [8.518, 3.208, 9.612], [1.803, 7.584, 10.614], [7.074, 5.351, 5.012], [8.817, 5.601, 8.583], [4.622, 1.728, 12.213], [9.993, 3.36, 5.774], [0.266, 7.184, 9.942], [1.45, 8.698, 11.788], [3.708, 4.437, 5.487], [0.446, 9.891, 9.529], [3.584, 1.677, 6.095], [6.007, 4.088, 12.865], [7.146, 3.866, 5.68], [0.545, 2.375, 10.268], [2.759, 8.416, 9.615], [8.338, 9.857, 9.399], [3.342, 5.77, 15.156], [5.812, 2.971, 5.45], [2.714, 0.969, 15.562], [1.212, 7.051, 21.783], [8.216, 7.051, 21.776], [4.715, 0.432, 20.305], [6.464, 3.097, 21.406], [8.215, 0.434, 20.307], [6.465, 4.567, 20.013], [9.967, 7.096, 19.82], [9.964, 3.096, 21.412], [6.608, 9.673, 16.341], [0.592, 0.752, 14.781], [7.426, 4.645, 15.409], [10.003, 6.655, 17.617], [6.466, 7.095, 19.82], [9.965, 4.568, 20.022], [3.848, 2.523, 16.552], [1.486, 8.862, 14.565], [4.618, 6.069, 18.077], [7.836, 0.192, 14.48], [8.215, 5.682, 20.303], [8.211, 4.244, 21.833], [0.991, 0.61, 18.073], [1.215, 5.684, 20.308], [6.467, 5.684, 14.005], [6.638, 6.988, 16.05], [9.897, 6.373, 15.671], [0.799, 0.336, 11.371], [3.75, 0.562, 13.897], [8.204, 5.788, 18.15], [10.655, 6.994, 13.21], [2.961, 1.848, 19.823], [2.964, 9.82, 20.022], [9.988, 9.867, 17.736], [1.25, 5.6, 18.036], [3.902, 9.046, 13.971], [1.213, 0.434, 20.309], [6.466, 1.844, 19.823], [6.403, 5.346, 17.265], [2.961, 7.099, 19.825], [3.4, 4.123, 12.56], [4.715, 5.683, 20.304], [7.35, 1.718, 15.631], [4.716, 7.049, 21.778], [5.014, 1.013, 17.326], [9.964, 9.819, 20.017], [4.716, 4.242, 21.831], [5.506, 3.49, 17.28], [6.466, 9.817, 20.016], [6.98, 1.945, 17.661], [8.28, 0.448, 18.212], [8.092, 8.649, 14.637], [1.214, 1.802, 21.783], [9.318, 1.599, 14.008], [8.913, 3.164, 15.415], [2.964, 3.096, 21.409], [5.929, 10.406, 13.754], [8.213, 9.493, 21.833], [1.212, 9.494, 21.834], [8.668, 8.268, 17.278], [2.61, 4.532, 15.867], [3.059, 7.638, 17.867], [2.963, 8.347, 21.41], [4.715, 9.491, 21.832], [1.215, 4.244, 21.836], [4.274, 9.044, 17.668], [8.215, 1.802, 21.782], [0.235, 2.31, 16.085], [4.714, 1.8, 21.778], [2.965, 4.569, 20.02], [9.964, 1.848, 19.826], [6.465, 8.345, 21.406], [9.964, 8.346, 21.406], [0.882, 8.268, 17.754], [2.864, 5.547, 12.408], [5.399, 8.913, 13.641], [5.273, 9.994, 17.091], [2.891, 6.403, 13.716], [9.834, 4.409, 14.02], [2.212, 2.976, 17.632], [2.84, 8.046, 14.541], [9.498, 2.322, 10.332], [1.033, 2.004, 17.428], [7.661, 8.012, 13.146], [8.359, 3.267, 17.386], [4.707, 10.325, 10.066], [1.926, 4.447, 17.266], [3.06, 7.19, 15.911], [7.977, 9.192, 12.051]]}, "run_times": ["melt and quench of 2 cells with the learned potential PET-MAD, 64 runs (160 atoms): 2,552 to 5,423 s each on 4 vCPUs (AMD EPYC, Intel Xeon).", "r²SCAN relaxation, 127 runs (160 atoms): 100 to 763 s each on 16 vCPUs (AMD EPYC, Intel Xeon).", "HSE06 single point, 4 runs (160 atoms): 381 to 795 s each on 16 vCPUs (AMD EPYC, Intel Xeon)."]}